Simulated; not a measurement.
{"formula": "Sr5CaO6", "space_group": "C2/m", "property": "Seebeck coefficient against doping and temperature", "of": {"carriers": "holes"}, "method": {"name": "Boltzmann equation at a constant relaxation time, on r²SCAN's bands with spin–orbit coupling", "program": "The DFT code and BoltzTraP2 26.3.1"}, "notes": ["BoltzTraP2 interpolated the bands from 565 k-points that symmetry leaves distinct, and misses further points near the edges by about 3 meV.", "Each mass is that of one parabolic band with as many holes and the same conductivity or Seebeck coefficient.", "The values without an axis are for grains of all orientations side by side. In so low a symmetry the axes are the conductivity's principal ones, which are found anew at each doping and temperature.", "While one sign of carrier conducts, the coefficient depends on how the relaxation time changes with energy, and not on its length. The second set of values has scattering in proportion to the density of states, which in doped crystals missed measurements by more, nearly always falling short, and sometimes had the wrong sign.", "Doping only moves the Fermi level in the static crystal's bands, which is crude at 10²¹ per cm³. Phonon drag and polarons are left out, and whether the crystal can be so doped or so heated isn't calculated.", "The remaining notes are on the crystal's structure and ground state.", "The gap in r²SCAN is typically 20 to 30% too narrow, by our tests."], "caution": "Some of these results are doubtful; see the notes after them.", "values": {"net_doping_per_cm3": [1e+18, 1e+19, 1e+20, 1e+21], "seebeck_coefficient_microvolt_per_K": {"300 K": [705, 508, 319, 165], "600 K": [826, 628, 431, 240], "900 K": [874, 676, 478, 282]}, "seebeck_coefficient_with_scattering_by_density_of_states_microvolt_per_K": {"300 K": [579, 382, 197, 69], "600 K": [718, 519, 324, 149], "900 K": [792, 594, 396, 207]}, "seebeck_coefficient_by_axis_microvolt_per_K": {"best conducting": {"300 K": [706, 509, 321, 168], "600 K": [833, 635, 437, 248], "900 K": [882, 684, 486, 290]}, "second": {"300 K": [707, 510, 320, 166], "600 K": [826, 627, 430, 239], "900 K": [870, 672, 474, 277]}, "third": {"300 K": [702, 504, 314, 158], "600 K": [817, 619, 422, 232], "900 K": [866, 668, 470, 274]}}, "conductivity_over_relaxation_time_1e18_per_ohm_m_s": {"300 K": [0.016, 0.16, 1.6, 16], "600 K": [0.013, 0.13, 1.3, 13], "900 K": [0.011, 0.11, 1.1, 10]}, "conductivity_over_relaxation_time_by_axis_1e18_per_ohm_m_s": {"best conducting": {"300 K": [0.019, 0.19, 1.9, 19], "600 K": [0.017, 0.17, 1.6, 16], "900 K": [0.014, 0.14, 1.3, 13]}, "second": {"300 K": [0.015, 0.15, 1.5, 15], "600 K": [0.012, 0.12, 1.2, 12], "900 K": [0.0098, 0.098, 0.97, 9.4]}, "third": {"300 K": [0.015, 0.15, 1.4, 14], "600 K": [0.011, 0.11, 1.1, 11], "900 K": [0.0086, 0.086, 0.86, 8.2]}}, "fermi_level_below_the_valence_band_top_eV": {"300 K": [-0.13, -0.07, -0.01, 0.07], "600 K": [-0.35, -0.23, -0.11, 0.02], "900 K": [-0.59, -0.41, -0.23, -0.05]}, "conductivity_mass_in_electron_masses": {"300 K": [1.7, 1.7, 1.7, 1.8], "600 K": [2.1, 2.1, 2.1, 2.2], "900 K": [2.6, 2.6, 2.7, 2.8]}, "seebeck_mass_in_electron_masses": {"300 K": [5.2, 5.2, 5.5, 7.0], "600 K": [6.6, 6.6, 6.6, 6.8], "900 K": [6.4, 6.4, 6.4, 6.3]}, "highest_power_factor_over_relaxation_time_1e10_W_per_m_K2_s": {"300 K": 43, "600 K": 74, "900 K": 81}, "doping_at_that_power_factor_per_cm3": {"300 K": 1e+21, "600 K": 1e+21, "900 K": 1e+21}, "seebeck_coefficient_at_that_power_factor_microvolt_per_K": {"300 K": 165, "600 K": 240, "900 K": 282}, "gap_of_these_bands_eV": 3.82}, "structure": {"cell": {"a": 6.251, "b": 10.829, "c": 6.247, "beta": 109.48}, "sites": [["Sr", "2a", 0, 0, 0], ["Sr", "4g", 0, 0.3349, 0], ["Sr", "4h", 0, 0.1669, 0.5], ["Ca", "2d", 0, 0.5, 0.5], ["O", "4i", 0.2581, 0, 0.744], ["O", "8j", 0.2436, 0.3383, 0.7456]], "relaxed_in": "r²SCAN", "starting_structure": "a calculated one from the Alexandria database"}, "ground_state": {"method": "r²SCAN", "program": "dft", "energy_above_hull_meV_per_atom": 17, "magnetic_order": "none"}, "notes_on_the_results": {"notes": ["The bands have a gap of 3.82 eV, against a gap of 3.83 eV without spin–orbit coupling.", "Within 0.3 eV of their top, the valence bands have maxima at Γ (one valley, shared by 2 bands), at Γ (one valley, 0.06 eV lower), at the zone-boundary point k = (0.5, 0.5, −0.5) (2 valleys, 0.08 eV lower), at the zone-boundary point k = (0, 1, 0) (one valley, 0.09 eV lower) and further off at other points. Here k is in the reciprocal axes of the conventional cell. Valleys with a barrier of under 15 meV between them count as one.", "The highest power factor is sought among the dopings of 10¹⁷ to 10²¹ per cm³ that give the coefficient the carriers' own sign, and leave the Fermi level within 0.5 eV of the gap. At 300, 600 and 900 K it is still rising at one of those limits."], "on_the_method": {"known_error": "In our only tests with gaps over 1 eV in r²SCAN, on three oxides and TiCoSb, whose gaps reach 2.2 eV, it fell short of all 14 measured coefficients, typically by a third."}}, "run_times": {"this_property": ["r²SCAN+SOC single point with band energies, 3 runs (12 atoms, 60 k-points): from 15 s (bands at 64 k-points) to 68 s (bands at 250 k-points) on 16 vCPUs (AMD EPYC), summing to 2.4 min.", "BoltzTraP2, band interpolation and Boltzmann transport (12 atoms, 18 bands, 565 irreducible k-points): 11 s on 4 vCPUs (Intel Xeon).", "BoltzTraP2, band interpolation and search for valleys (12 atoms, 18 bands, 565 irreducible k-points): 5 s on 4 vCPUs (Intel Xeon).", "Together these used 39 vCPU-minutes."]}}